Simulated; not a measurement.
{"formula": "Ba2AlMoO6", "space_group": "I4/mmm", "property": "magnetic ground state among collinear orders", "method": {"name": "r²SCAN+U (U = 2.7 eV on Mo)", "program": "dft", "known_error": "On oxides and halides with a U in our tests, it told rightly whether a magnet has a net moment or is an antiferromagnet in 158 of 184, missed measured ordered moments by 0.3 μB on average, and gave an order to 10 of 11 that really have none. Its competing phases and elements may have used one too. Put on one zero, their energies agreed within 0.13 meV per atom in nine of ten, but about one magnetic run in fifty ended in another state."}, "notes": ["The moments are spins alone, and a site's is that within a sphere whose radius is about 0.4 of its atom's shortest bond. That holds only a third to three quarters of a 4d or 5d ion's spin.", "A label such as O1 counts that element's sites, in the structure's order.", "The gap in r²SCAN+U may be too narrow, but a U on Mo or W can also open a gap in a crystal that is really a metal.", "A U can give moments to a compound with one d electron that really has none, as it does the metal SrVO₃, and VO₂, whose ions really pair."], "caution": "Some of these results are doubtful; see the notes after them.", "values": {"magnetic_order": "antiferromagnetic", "kind_of_order_is_decided_in_this_method": true, "net_moment_μB_per_formula_unit": 0.0, "site_moments_μB": {"Mo": [0.52, -0.52], "O1": [0.03, -0.03], "O2": [0.03, -0.03]}, "list_of_orders": [{"order": "the ground state's order (spins opposed in half of the Mo–Mo pairs at 5.60 Å and all at 5.66 Å)", "energy_meV_per_magnetic_atom": -17.2}, {"order": "spins opposed in half of the Mo–Mo pairs at 5.60 Å and half at 5.66 Å", "energy_meV_per_magnetic_atom": -8.6}, {"order": "parallel spins", "energy_meV_per_magnetic_atom": 0}, {"order": "spins opposed in all of the Mo–Mo pairs at 5.60 Å and none at 5.66 Å", "energy_meV_per_magnetic_atom": 0.1}]}, "structure": {"cell": {"a": 5.653, "c": 7.846}, "sites": [["Ba", "4d", 0, 0.5, 0.25], ["Al", "2a", 0, 0, 0], ["Mo", "2b", 0, 0, 0.5], ["O", "4e", 0, 0, 0.2555], ["O", "8h", 0.2443, 0.2443, 0]], "relaxed_in": "r²SCAN+U (U = 2.7 eV on Mo)", "starting_structure": "a calculated one from the Alexandria database"}, "ground_state": {"method": "r²SCAN+U", "program": "dft", "energy_above_hull_meV_per_atom": 59}, "notes_on_the_results": {"notes": ["By their coarse meshes of k-points, the list's energies can be several meV off.", "Spins are opposed in half of the Mo–Mo pairs at 5.60 Å and in all at 5.65 Å. The spins form alternating (110) layers, 4.0 Å apart.", "This is the lowest state found from five collinear starts. The list's distances and energies, per Mo, are from rougher runs with fewer k-points, on the structure relaxed from parallel spins. With the two compared states relaxed and with the full k-points, this state lies 17.3 meV per Mo below parallel spins. The list leaves out the state without moments, which lies at +495.", "The electrons with a U may settle in several states, and this is the lowest that a search found in this cell."]}}